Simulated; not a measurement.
{"material": "IrO2", "space_group": "P4_2/mnm (136)", "method": "Plane-wave PAW DFT in our DFT code, on a perfect, fully ordered crystal, which may really be disordered, or stable only at another pressure or temperature. The main method, r²SCAN, relaxed it at 0 K within its space group, and searched its primitive cell for a lower electronic or magnetic state. Its Fermi surface is in r²SCAN, PBEsol, LAK (the meta-GGA of Lebeda, Aschebrock and Kümmel), HSE06 and r²SCAN with spin–orbit coupling, all from that structure and any moments, with no further search. Spin–orbit coupling is left out unless it's named. The interpolated bands were cut into sheets at a row of energies, for a thermal mean at 295 K, and Chambers's formula was summed over the electrons' semiclassical orbits on them, without magnetic breakdown. Except in any section on phonons, the scattering isn't calculated. Every state is assumed to have either the same mean free path λ or the same relaxation time, whose size then cancels from the weak-field Hall coefficient.", "definitions": "The Hall tensor R is that of E = (R B) × J, and is negative for electrons. Its mean is a third of its trace. The Hall density is 1/|eR|, from that mean, and counts the carriers only for a single round pocket. ρλ is the resistivity times an equal path, and its mean is that of the mean conductivity. The Hall mobility is the size of the mean R over the mean resistivity, so in an anisotropic metal it mixes directions. It's left out where the anisotropy is extreme, or puts it above the mobility for every choice of axes. The ballistic conductance is per area of the named plane. x lies along a, y in the plane of a and b, and z at right angles to both.", "tests": "Our tests, as shares of a Hall tensor's largest component (or of 0.5e-10 m³/C, if that is more), for assumed scattering: in the main method, finer meshes and sheets moved about 4,000 metals' tensors at 0 K by a median 0.3%, about one in 100 by over 10%, and the worst by 56%. Our own sum over the triangles stands in for the orbits where the usual sheets failed, where ρλ differs over tenfold between directions, or where the tensors at 0 and 295 K lie very far apart. In PBEsol, VASP with BoltzTraP2 repeated 131 cells of up to 8 atoms within a median 2.5% for equal paths and 5% for equal times, though a tenth were over about 20% off, and the worst 73%. The finer settings moved the mean transverse magnetoresistance at 100 T nm by a median 0.3% of itself and up to 20%, where it's over 0.001%. HSE06's k-mesh is twice as coarse as the others', and neither it nor the phonons' meshes were tested.", "lab_check": "Our Hall coefficients missed their lab check, which was fixed beforehand for equal paths. In 15 nonmagnetic compounds at room temperature, two of them silicides and none an aluminide, the main method's differed from the measured ones by a median 59%, with one sign wrong, and 5 of 14 elements' signs were wrong too. For equal times the compounds' differed by 57%, with no sign wrong. With the phonons' own scattering they differed by 39%, with no sign wrong, in the 14 that gave a value. Most of the measurements are of films or were read off figures, and three doubtful ones were left out. Other studies of three of our worst misses, which we looked for only afterwards, differ from those used by up to tenfold and lie nearer to ours, so these figures may overstate our errors up to twofold.", "series": ["Crystals in P4_2/mnm with 4 O and 2 X in the primitive cell: Hall coefficients"], "doubts": ["Some of these results are doubtful; see the notes after them."], "with_the_phonons'_scattering": {"method": "The linearised Boltzmann equation was solved at 295 K, at each functional's own 0 K lattice and without spin–orbit coupling, with harmonic phonons and their couplings from density-functional perturbation theory. It leaves out thermal expansion, anharmonicity, defects and all other scattering. The mean free path is ρλ over the resistivity, averaged over three axes.", "by_method": {"r²SCAN": {"Hall_coefficient_1e-10_m3_C": {"field along a": 2.79, "field along c": -1.25, "mean": 1.44}, "resistivity_uohm_cm": {"along a": 7.18, "along c": 11.9, "mean": 8.27}, "mean_free_path_nm": 14.3, "Hall_mobility_cm2_V_s": 17.0, "cell_lengths_A": [4.488, 4.488, 3.161]}}, "the_resistivity's_lab_check": "This method missed its lab check. At room temperature the main method differed from the measured phonon-limited resistivities of 10 compounds by a factor of 1.6 on average (7 too low). Studies of one compound can differ by 70%. It differed from 16 less certain values, most of which include defects' resistance, by a factor of 1.9 on average (15 too low)."}, "Hall_coefficient_at_295_K_for_assumed_scattering_1e-10_m3_C": {"r²SCAN": {"equal_mean_free_paths": {"field along a": 1.61, "field along c": -0.909, "mean": 0.773}, "equal_relaxation_times": {"field along a": 2.49, "field along c": -1.09, "mean": 1.3}}, "PBEsol": {"equal_mean_free_paths": {"field along a": 1.61, "field along c": -0.925, "mean": 0.768}, "equal_relaxation_times": {"field along a": 2.49, "field along c": -1.11, "mean": 1.29}}, "LAK": {"equal_mean_free_paths": {"field along a": 1.62, "field along c": -0.884, "mean": 0.783}, "equal_relaxation_times": {"field along a": 2.51, "field along c": -1.05, "mean": 1.32}}, "HSE06": {"equal_mean_free_paths": {"field along a": 1.66, "field along c": -0.699, "mean": 0.875}, "equal_relaxation_times": {"field along a": 2.46, "field along c": -0.801, "mean": 1.37}}, "r²SCAN with spin–orbit coupling": {"equal_mean_free_paths": {"field along a": 1.86, "field along c": -2.57, "mean": 0.385}, "equal_relaxation_times": {"field along a": 3.01, "field along c": -2.85, "mean": 1.05}}}, "its_mean_for_equal_paths": {"sign": "All 5 methods with a value have it positive, though they share that assumption.", "range_across_methods_1e-10_m3_C": 0.49, "as_percent_of_their_mean_size": 68.0}, "from_that_mean": {"r²SCAN": {"sign": "as of holes", "Hall_density_1e22_per_cm3": 8.08, "Hall_density_per_atom": 0.857, "Hall_mobility_for_each_nm_of_path_cm2_V_s": 0.646}, "PBEsol": {"sign": "as of holes", "Hall_density_1e22_per_cm3": 8.13, "Hall_density_per_atom": 0.863, "Hall_mobility_for_each_nm_of_path_cm2_V_s": 0.644}, "LAK": {"sign": "as of holes", "Hall_density_1e22_per_cm3": 7.98, "Hall_density_per_atom": 0.846, "Hall_mobility_for_each_nm_of_path_cm2_V_s": 0.653}, "HSE06": {"sign": "as of holes", "Hall_density_1e22_per_cm3": 7.13, "Hall_density_per_atom": 0.757, "Hall_mobility_for_each_nm_of_path_cm2_V_s": 0.72}, "r²SCAN with spin–orbit coupling": {"sign": "as of holes", "Hall_density_1e22_per_cm3": 16.2, "Hall_density_per_atom": 1.72, "Hall_mobility_for_each_nm_of_path_cm2_V_s": 0.267}}, "by_band_in_r²SCAN_for_equal_paths": {"about": "The bands near the Fermi level, upwards in energy, but for those with next to no part. Two that a screw axis sticks together on a face of the zone count as one.", "bands": [{"percent_of_the_conductivity": 0.0, "part_of_the_mean_Hall_coefficient_1e-10_m3_C": 0.024}, {"percent_of_the_conductivity": 100.0, "part_of_the_mean_Hall_coefficient_1e-10_m3_C": 0.748}]}, "magnetoresistance": {"about": "The rise of the resistivity in a field, in % and to no finer than 0.001, for equal paths. It depends only on the field times the path. A mean is over fields and currents along x, y and z. These values have no lab check.", "transverse_mean": {"r²SCAN": {"100 T nm": 0.22, "1000 T nm": 11.0}, "PBEsol": {"100 T nm": 0.22, "1000 T nm": 11.0}, "LAK": {"100 T nm": 0.23, "1000 T nm": 11.0}, "HSE06": {"100 T nm": 0.22, "1000 T nm": 11.0}, "r²SCAN with spin–orbit coupling": {"100 T nm": 0.7, "1000 T nm": 25.0}}, "longitudinal_mean": {"r²SCAN": {"100 T nm": 0.1, "1000 T nm": 6.0}, "PBEsol": {"100 T nm": 0.1, "1000 T nm": 6.0}, "LAK": {"100 T nm": 0.1, "1000 T nm": 6.0}, "HSE06": {"100 T nm": 0.11, "1000 T nm": 6.0}, "r²SCAN with spin–orbit coupling": {"100 T nm": 0.15, "1000 T nm": 6.1}}, "in_r²SCAN_at_100_T_nm": {"field along x": {"current along x": 0.12, "current along y": 0.18, "current along z": 0.36}, "field along y": {"current along x": 0.18, "current along y": 0.12, "current along z": 0.36}, "field along z": {"current along x": 0.12, "current along y": 0.12, "current along z": 0.073}}}, "Fermi_surface": {"r²SCAN": {"rho_lambda_1e-16_ohm_m2": {"along a": 10.7, "along c": 15.8, "mean": 12.0}, "mean_speed_1e5_m_s": 3.74, "ballistic_conductance_1e15_S_m2": {"(001)": 0.522, "(100)": 0.686, "(110)": 0.65, "(101)": 0.579, "(111)": 0.608}}, "PBEsol": {"rho_lambda_1e-16_ohm_m2": {"along a": 10.7, "along c": 15.5, "mean": 11.9}, "mean_speed_1e5_m_s": 3.72, "ballistic_conductance_1e15_S_m2": {"(001)": 0.529, "(100)": 0.686, "(110)": 0.649, "(101)": 0.583, "(111)": 0.611}}, "LAK": {"rho_lambda_1e-16_ohm_m2": {"along a": 10.6, "along c": 16.2, "mean": 12.0}, "mean_speed_1e5_m_s": 3.69, "ballistic_conductance_1e15_S_m2": {"(001)": 0.514, "(100)": 0.687, "(110)": 0.65, "(101)": 0.574, "(111)": 0.605}}, "HSE06": {"rho_lambda_1e-16_ohm_m2": {"along a": 10.5, "along c": 17.7, "mean": 12.1}, "mean_speed_1e5_m_s": 4.56, "ballistic_conductance_1e15_S_m2": {"(001)": 0.484, "(100)": 0.687, "(110)": 0.653, "(101)": 0.555, "(111)": 0.594}}, "r²SCAN with spin–orbit coupling": {"rho_lambda_1e-16_ohm_m2": {"along a": 13.2, "along c": 17.9, "mean": 14.5}, "mean_speed_1e5_m_s": 3.15, "ballistic_conductance_1e15_S_m2": {"(001)": 0.438, "(100)": 0.544, "(110)": 0.54, "(101)": 0.485, "(111)": 0.512}}}, "at_0_K": {"Hall_coefficient_1e-10_m3_C": {"r²SCAN": {"equal_mean_free_paths": {"field along a": 1.61, "field along c": -0.914, "mean": 0.769}, "equal_relaxation_times": {"field along a": 2.5, "field along c": -1.09, "mean": 1.3}}}, "largest_change_of_a_component_with_finer_meshes_and_sheets_in_r²SCAN": {"equal_mean_free_paths": {"1e-10_m3_C": 0.002, "percent_of_the_largest_component": 0.1}, "equal_relaxation_times": {"1e-10_m3_C": 0.002, "percent_of_the_largest_component": 0.1}}}, "copper_calculated_likewise": {"Hall_coefficient_at_295_K_1e-10_m3_C": {"with_the_phonons'_scattering": {"r²SCAN": -0.399, "PBEsol": -0.389, "RPBE": -0.477}, "equal_mean_free_paths": {"r²SCAN": -0.357, "PBEsol": -0.358, "LAK": -0.35, "HSE06": -0.375}, "equal_relaxation_times": {"r²SCAN": -0.452, "PBEsol": -0.453, "LAK": -0.444, "HSE06": -0.472}}, "transverse_magnetoresistance_at_100_T_nm_percent": {"r²SCAN": 0.027, "PBEsol": 0.027, "LAK": 0.027, "HSE06": 0.028}}, "structure_in_r²SCAN": {"conventional_cell": {"lengths_A": [4.4879, 4.4879, 3.1614], "angles_deg": [90.0, 90.0, 90.0]}, "primitive_vectors_A": [[4.4879, 0.0, 0.0], [0.0, 4.4879, 0.0], [0.0, 0.0, 3.1614]], "fractional_sites": [["Ir", 0.0, 0.0, 0.0], ["Ir", 0.5, 0.5, 0.5], ["O", 0.3086, 0.3086, 0.0], ["O", 0.6914, 0.6914, 0.0], ["O", 0.1914, 0.8086, 0.5], ["O", 0.8086, 0.1914, 0.5]]}, "notes_on_the_results": {"doubts": ["In HSE06 the program warned of a possible lower state, with a gap or unpaired spins, though true metals can get that warning too. None was searched for."]}, "run_times": ["r²SCAN relaxation of the crystal, with a search for lower electronic states, in our DFT code (6 atoms): 54 s on 32 vCPUs (AMD EPYC).", "r²SCAN Fermi sheets at 295 K, with their orbits in a magnetic field, in our DFT code (6 atoms): 41 s on 16 vCPUs (AMD EPYC 9755).", "r²SCAN Fermi sheets at 0 K, with their orbits in a magnetic field, in our DFT code, 2 runs (6 atoms): 10 to 34 s each on 16 vCPUs (AMD EPYC, Intel Xeon).", "PBEsol Fermi sheets at 295 K, with their orbits in a magnetic field, in our DFT code (6 atoms): 16 s on 16 vCPUs (AMD EPYC).", "LAK Fermi sheets at 295 K, with their orbits in a magnetic field, in our DFT code (6 atoms): 14 s on 16 vCPUs (AMD EPYC 9R45).", "HSE06 Fermi sheets at 295 K, with their orbits in a magnetic field, in our DFT code (6 atoms): 46 s on 16 vCPUs (AMD EPYC 9R45).", "r²SCAN with spin–orbit coupling Fermi sheets at 295 K, with their orbits in a magnetic field, in our DFT code (6 atoms): 65 s on 16 vCPUs (AMD EPYC).", "r²SCAN phonons and their Hall coefficient, in our DFT code (6 atoms): 780 s on 32 vCPUs (Intel Xeon)."]}